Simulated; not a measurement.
{"formula": "Sr3LaTi4O12", "space_group": "Amm2", "property": "magnetic ground state among collinear orders", "method": {"name": "r²SCAN+U (U = 1.4 eV on Ti)", "program": "dft", "known_error": "On oxides and halides with a U in our tests, it told rightly whether a magnet has a net moment or is an antiferromagnet in 158 of 184, missed measured ordered moments by 0.3 μB on average, and gave an order to 10 of 11 that really have none. Its competing phases and elements may have used any of our builds. Put on one zero, their energies agreed within 0.13 meV per atom in nine of ten, but about one magnetic run in fifty ended in another state."}, "notes": ["The moments are spins alone, and a site's is that within a sphere whose radius is about 0.4 of its atom's shortest bond.", "The polarisation is averaged over about 0.1 eV."], "caution": "Some of these results are doubtful; see the notes after them.", "structure": {"cell": {"a": 7.807, "b": 7.811, "c": 7.887}, "sites": [["Sr", "2a", 0, 0, 0], ["Sr", "2a", 0, 0, 0.4979], ["Sr", "2b", 0.5, 0, 0.5031], ["La", "2b", 0.5, 0, 0.006], ["Ti", "8f", 0.2486, 0.2496, 0.2515], ["O", "4c", 0.2224, 0, 0.2459], ["O", "4c", 0.287, 0, 0.761], ["O", "4d", 0, 0.2195, 0.7506], ["O", "4e", 0.5, 0.2155, 0.2471], ["O", "8f", 0.2548, 0.2482, 0.5012]], "relaxed_in": "r²SCAN+U (U = 1.4 eV on Ti)", "starting_structure": "a guess, made by putting other elements into another crystal's structure, and relaxing or resizing it with learned potentials"}, "values": {"magnetic_order": "ferromagnetic", "kind_of_order_is_decided_in_this_method": true, "net_moment_μB_per_formula_unit": 1.0, "magnetisation_T": 0.048, "site_moments_μB": {"Ti": 0.19}, "spin_polarisation_at_fermi_level_percent": 88, "list_of_orders": [{"order": "parallel spins", "energy_meV_per_magnetic_atom": 0}, {"order": "no moments", "energy_meV_per_magnetic_atom": 9.9}]}, "ground_state": {"method": "r²SCAN+U", "program": "dft", "energy_above_hull_meV_per_atom": 0}, "notes_on_the_results": {"notes": ["By their coarse meshes of k-points, the list's energies can be several meV off.", "The crystal's relaxation began in space group Pm with 20 atoms in the primitive cell, and ended within 0.03 Å of the higher symmetry of space group Amm2.", "The pairs that O bridges at over 140° are Ti–O–Ti at 3.88 to 3.94 Å (162 to 177°).", "This is the lowest state found from 17 collinear starts. The list's distances and energies, per Ti, are from rougher runs with fewer k-points, on the structure relaxed from parallel spins. With the two compared states relaxed and with the full k-points, the best other state lies 5.7 meV per Ti higher.", "The electrons with a U may settle in several states, and this is the lowest that a search found in this cell.", "The ground state's Fermi level lies about 0.5 eV above a gap of about 2.6 eV, with 1 electron between them for every 20 atoms. The minority spin has a gap of 3.26 eV, with the Fermi level within 0.05 eV of its upper edge.", "The crystal comes out as a metal with its U, which suits insulators: a U favours moments, and an order of charges or orbitals that would open a gap can be missed."]}}